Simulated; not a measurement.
{"property": "binding of a point defect to a dislocation", "host": "AlSb", "host_structure": "zinc-blende", "dislocation": "30° Shockley partial", "burgers_vector": "1/6⟨112⟩, 2.52 Å long", "line": "⟨110⟩", "glide_plane": "{111}", "core": "Al core", "form": "glide set, with its core atoms paired along the line", "defect": "Sb vacancy", "series": ["Substitutes for Sb, and its vacancy, at the 30° Shockley partial (Al core) in AlSb, by defect", "Sb vacancy at the dislocations of AlSb, by dislocation"], "definition": "The defect's energy in the perfect crystal less that at its best place found at the core, each over the same cell without it, so that a positive value means attraction. The defect is defined by the atoms added and removed, and may take any shape. The main value has the Fermi level at the middle of each method's own gap, and on each side the charge that HSE06 makes stable there, among those found. The cores' own bands keep their filling.", "cell": "A periodic cell of 576 atoms, 17.5 Å long along the line, has two straight dislocations of opposite sign, joined by a ribbon of intrinsic stacking fault. Each lies 21 Å from the nearest other, and the cell was strained to cancel its mean stress, except along the line. The two cores are chemically unlike, and can carry opposite charges, which shifts each one's electrostatic potential. One dislocation takes the defect.", "method": "Plane-wave PAW DFT in our DFT code, at 0 K, with no vibrations or spin–orbit coupling. Every run has a cutoff of 330 eV (the middle of its fade, and below the program's default for many elements), with our DFT code's larger frozen core for Sb, and Gaussian smearing of 0.01 eV. r²SCAN relaxed the structures, at its own lattice. The values in HSE06 and a dielectric-dependent r²SCAN hybrid (9.7% exact exchange, which is 1/ε∞ in r²SCAN) are single points on those. Each supercell's energy follows our DFT code's search for lower electronic states, magnetic ones included. The reference is a perfect supercell of 576 atoms with the same length along the line. Forces are under 0.02 eV/Å, at the k-point (¼, ¼, ¼). Charged cells have Kumagai and Oba's correction, with r²SCAN's static permittivity (a mean of 11.6), and the two cells are aligned by the potential at the atoms farthest from the cores. A charge counts only where our own test finds its carriers bound to the defect, and not spread through the cell or along a core. A carrier that only a hybrid's own relaxation would trap is missed.", "search": "At the core the learned potential PET-MAD made 68 relaxations, from unlike sites and from random leaps. At each charge of the main search another learned potential relaxed 48 starts. In 128 more in all, a neighbour had filled the vacancy. DFT relaxed 51 structures: the lowest of those and some sites picked for their strain or bonding, and at other charges its own lowest and some with a bond opened. The perfect crystal was searched likewise, with 32 in DFT.", "known_errors": "This kind of calculation missed its small check against measurements. In Si, r²SCAN binds neutral O 44% and neutral B 90% more strongly than measured, and neutral Au 53% more weakly, though measurements average over sites. A weaker check of sites, mostly against images of nitride alloys, passed with 9 of 10: in eight cases in GaN, AlN and diamond (four from one experiment) r²SCAN puts the solute on the observed side of the core, as its size alone would, and in GaN it picks the dislocation that gathers more Al, but not the one that gathers more Mg. Binding energies in other hosts, and the charge levels, are unchecked. In 15 repeats, a cell with 1.8 times the atoms changed r²SCAN's binding by 0.025 eV (3%) on average, and by up to 0.08 eV (20%) for a charged dopant in GaAs. In 5, a longer line changed it by 0.016 eV (1%) on average. In 29 random cases, two searches from different seeds, one twice as wide and neither with exchanges of atoms, gave main values within 0.05 eV in 25. For a vacancy and an interstitial in SiC they differed by 0.6 and 0.7 eV (19 and 66%). In 6 cases the energy at some charge differed by over 0.1 eV, so the other charges and the levels are less sure. On 67 bindings in 14 semiconductors, r²SCAN in VASP differed by 0.024 eV (2%) on average, and at most by 0.18 eV (43%), for Cu in InP. That leaves out five in which VASP ended in another spin state, and those in which it gave no value. In 58 tests of r²SCAN, PBEsol and RPBE on small cells, these settings gave forces within 0.5% of those at 600 eV with the default cores.", "doubts": ["A charged defect's binding here includes the electrostatic potential of a charged line, which depends on the distance to the other core, and in a real crystal on its screening."], "charge": {"at_the_core": -1, "in_the_perfect_crystal": -1}, "binding_energy_eV": {"r²SCAN": 1.02, "HSE06": 1.02, "dielectric-dependent r²SCAN hybrid": 1.04}, "agreement": "All find attraction. They span 0.02 eV, or 2% of their mean size.", "by_charge": {"+3": {"r²SCAN at the core": "3 Al at 1.10–2.40 Å from the defect's middle, 0.0 μB, but not stable while the clean core is neutral, so the core itself may hold these carriers", "r²SCAN in the perfect crystal": "4 Al at 3.29 Å from the defect's middle, 0.0 μB, and metastable, as freeing carriers to a band gains 0.21 eV"}, "+2": {"r²SCAN at the core": "2 Al + 1 Sb at 0.82–2.67 Å from the defect's middle, 1.0 μB, but not stable while the clean core is neutral, so the core itself may hold these carriers", "r²SCAN in the perfect crystal": "4 Al at 2.94–2.99 Å from the defect's middle, 1.0 μB, and metastable, as freeing carriers to a band gains 0.19 eV"}, "+1": {"r²SCAN at the core": "2 Al + 1 Sb at 1.31–2.76 Å from the defect's middle, 0.0 μB", "r²SCAN in the perfect crystal": "2 Al at 2.14–2.15 Å from the defect's middle, 0.0 μB", "binding_eV": {"r²SCAN": 1.11, "HSE06": 1.03}}, "0": {"r²SCAN at the core": "4 Al at 1.71–2.61 Å from the defect's middle, 1.0 μB", "r²SCAN in the perfect crystal": "3 Al at 2.08–2.48 Å from the defect's middle, 1.0 μB", "binding_eV": {"r²SCAN": 1.04}}, "−1": {"r²SCAN at the core": "4 Al at 1.88–2.39 Å from the defect's middle, 0.0 μB", "r²SCAN in the perfect crystal": "4 Al at 2.17–2.19 Å from the defect's middle, 0.0 μB", "binding_eV": {"r²SCAN": 1.02, "HSE06": 1.02}}, "−2": {"r²SCAN at the core": "1 Al + 3 Sb at 2.07–2.72 Å from the defect's middle, 1.0 μB, but not stable while the clean core is neutral, so the core itself may hold these carriers", "r²SCAN in the perfect crystal": "3 Sb + 1 Al at 2.37–2.81 Å from the defect's middle, 1.0 μB"}, "−3": {"r²SCAN at the core": "3 Sb + 1 Al at 2.32–2.70 Å from the defect's middle, 0.0 μB, but not stable while the clean core is neutral, so the core itself may hold these carriers", "r²SCAN in the perfect crystal": "3 Sb + 1 Al at 2.37–2.81 Å from the defect's middle, 0.0 μB"}}, "charge_levels": {"about": "Transitions between the charges that count, in eV above the perfect crystal's valence edge, so with no shallow, hydrogen-like ones. HSE06 has only the charges that r²SCAN makes stable in or near its gap, at the core or in the crystal. The core's are given only within the window in which the clean core stays neutral, as judged by the clean array's bands and by opening a bond to trap two carriers.", "r²SCAN": {"crystal's_gap": 1.52, "in_the_perfect_crystal": {"+1/−1": 0.5, "−1/−3": 0.97}, "window": [0.14, 1.0], "at_the_core": {"+1/−1": 0.55}, "binding_eV_with_the_Fermi_level_at_the_window's_ends": [1.11, 0.96]}, "HSE06": {"crystal's_gap": 1.79, "in_the_perfect_crystal": {"+3/+1": 0.14, "+1/−1": 0.7, "−1/−3": 1.17}, "window": [0.28, 1.35], "at_the_core": {"+1/−1": 0.7}, "binding_eV_with_the_Fermi_level_at_the_window's_ends": [1.03, 0.66]}}, "by_place": {"about": "r²SCAN's binding at each unlike place that it relaxed, with the charge +1 there and in the perfect crystal. A vacancy that hopped has no volume here.", "columns": ["x from the core's middle (Å)", "y", "the clean site's volume (% over the crystal's)", "nearest atoms", "binding (eV)"], "rows": [[0.2, 0.5, null, "2 Al + 1 Sb at 1.31–2.76 Å from the defect's middle", 1.11], [0.1, 3.1, 0.3, "3 Al at 2.10–2.40 Å from the defect's middle", 1.1], [2.4, -0.6, 0.7, "2 Al at 1.89–2.23 Å from the defect's middle", 1.02], [-2.2, -0.6, -0.1, "2 Al at 1.86–2.19 Å from the defect's middle", 0.99], [2.4, -0.6, 0.7, "3 Al at 2.17–2.60 Å from the defect's middle", 0.97], [2.2, -0.6, 9.5, "2 Al at 2.43–2.53 Å from the defect's middle", 0.76], [-2.0, -0.6, 8.8, "2 Al at 2.38–2.50 Å from the defect's middle", 0.66], [-0.5, -4.1, 3.7, "2 Al at 2.09–2.30 Å from the defect's middle", 0.59], [9.6, -11.4, 0.0, "2 Al at 2.15–2.16 Å from the defect's middle", 0.03, "between the dislocations"]]}, "structures_in_r²SCAN": {"about": "Of the main states. Atoms are given in Å from the middle of the defect, with z along the line, and at the core y normal to {111}. The crystal's nearest neighbours are 2.68 Å apart.", "clean_core": {"period_ang": 8.74, "in_8.74_ang_of_line": {"rings_of_3_4_5_or_7_atoms": {"5": 3}, "atoms_without_their_four_usual_neighbours": {"Al bonded to 1 Al and 3 Sb": 2}}, "shortest_and_longest_bonds_ang": {"Al–Sb": [2.63, 2.77], "Al–Al": [2.62, 2.62]}, "least_and_greatest_bond_angle_deg": [86, 129]}, "at_the_core": {"ang_from_the_core's_middle": 2.5, "side": "away from the extra half-plane (stretched)", "clean_site's_Voronoi_volume_percent_over_the_crystal's": 0.7, "clean_site's_neighbours": {"Al": 4}, "electron's_potential_energy_at_the_clean_site_over_the_far_atoms'_eV": 0.27, "nearest_atoms": "4 Al at 1.88–2.39 Å from the defect's middle", "ang_off_its_site": 0.04, "host_atoms_that_moved_over_0.3_bonds": 2, "moment_added_to_the_cell_muB": 0.0, "charge_correction_eV": 0.05, "atoms": ["Al -1.51 1.11 0.01", "Al 0.73 0.17 -1.89", "Al 0.56 1.09 1.93", "Al -0.16 -2.24 -0.80", "Al -2.05 1.11 -2.79", "Sb 0.82 -3.36 1.56", "Sb 3.25 0.10 2.00", "Sb 1.30 3.25 -1.77", "Sb 3.48 -0.06 -2.27", "Sb -4.13 0.13 0.88", "Sb -2.27 3.68 0.50", "Sb -0.28 0.11 4.35", "Sb -0.24 -0.08 -4.43", "Sb -2.79 -3.35 -0.95", "Sb 1.31 3.64 2.49", "Al 0.19 4.60 0.29", "Al 3.38 -2.59 1.79", "Al -0.39 -2.54 3.85", "Sb 0.95 -3.68 -2.78"]}, "in_the_perfect_crystal": {"nearest_atoms": "4 Al at 2.17–2.19 Å from the defect's middle", "ang_off_its_site": 0.0, "host_atoms_that_moved_over_0.3_bonds": 0, "moment_added_to_the_cell_muB": 0.0, "charge_correction_eV": 0.05, "atoms": ["Al 1.91 0.93 0.44", "Al -0.24 -2.12 -0.43", "Al -1.08 0.25 -1.88", "Al -0.60 0.93 1.88", "Sb 3.47 0.06 -1.89", "Sb 1.10 -3.30 1.89", "Sb -1.19 3.18 -2.05", "Sb -3.39 0.06 2.05", "Sb 2.49 3.56 0.08", "Sb -2.52 -3.54 -0.08", "Sb -0.02 -0.06 -4.35", "Sb -3.75 -0.06 -2.21", "Sb -1.19 3.56 2.21", "Sb 1.20 -3.54 -2.24", "Sb 3.74 0.05 2.24", "Sb 0.05 0.04 4.36"]}}, "run_times": ["r²SCAN relaxation of the host alone in the dipole's cell, with a search for lower electronic states, in our DFT code (576 atoms): 37 s on one H100.", "a search of a defect's sites and shapes, with the learned potential PET-MAD, 2 runs (576 atoms): 207 to 248 s each on 16 vCPUs (AMD EPYC).", "r²SCAN relaxation of the defect in the dipole's cell, with a search for lower electronic states, in our DFT code, 51 runs (575 atoms): 34 to 115 s each on one H100.", "relaxations with a learned potential, and not DFT, 22 runs (575 atoms): 5 to 20 s each on one shared H100.", "HSE06 single point of the defect in the dipole's cell, with a search for lower electronic states, in our DFT code, 5 runs (575 atoms): 60 to 65 s each on one H100.", "HSE06 single point of the host alone in the dipole's cell, with a search for lower electronic states, in our DFT code (576 atoms): 66 s on one H100.", "r²SCAN relaxation of carriers that the clean core traps, in the dipole's cell, with a search for lower electronic states, in our DFT code, 2 runs (576 atoms): 34 to 206 s each on one H100.", "HSE06 single point of carriers that the clean core traps, in the dipole's cell, with a search for lower electronic states, in our DFT code (576 atoms): 61 s on one H100.", "dielectric-dependent r²SCAN hybrid single point of the defect in the dipole's cell, with a search for lower electronic states, in our DFT code (575 atoms): 89 s on one H100.", "dielectric-dependent r²SCAN hybrid single point of the host alone in the dipole's cell, with a search for lower electronic states, in our DFT code (576 atoms): 89 s on one H100.", "r²SCAN relaxation of the host alone in the perfect supercell, with a search for lower electronic states, in our DFT code (576 atoms): 31 s on one H100.", "r²SCAN relaxation of the defect in the perfect supercell, with a search for lower electronic states, in our DFT code, 32 runs (575 atoms): 35 to 225 s each on one H100.", "HSE06 single point of the defect in the perfect supercell, with a search for lower electronic states, in our DFT code, 4 runs (575 atoms): 59 to 65 s each on one H100.", "HSE06 single point of the host alone in the perfect supercell, with a search for lower electronic states, in our DFT code (576 atoms): 67 s on one H100.", "dielectric-dependent r²SCAN hybrid single point of the defect in the perfect supercell, with a search for lower electronic states, in our DFT code (575 atoms): 89 s on one H100.", "dielectric-dependent r²SCAN hybrid single point of the host alone in the perfect supercell, with a search for lower electronic states, in our DFT code (576 atoms): 93 s on one H100."]}